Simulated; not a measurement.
{"formula": "Bi2ZnB2O7", "space_group": "Pba2", "property": "the electronic and static permittivities, Born charges and optical vibrations at Γ", "method": {"name": "the dielectric response, starting from the crystal as relaxed in HSEsol", "program": "our DFT code", "run_in": "HSEsol", "by_quantity": ["birefringence: HSEsol, of the electrons alone, at long wavelengths; in size", "refractive index: HSEsol, of the electrons alone, at long wavelengths"], "in_general": "Perturbation theory gives the electronic permittivity and, except in most magnets, the Born charges. Where it can't take the ground state's functional, another stands in. Harmonic vibrations give the ions' part. Against measurements, r²SCAN's electronic permittivity was typically 5% off (HSE06's 2%), at worst 31% high or 66% low, and the top frequency 3%. Across 120 crystals, r²SCAN's static permittivity was typically 4% off below 20, and 21% above. Our DFT code gives the electrons' response and force constants. A repeat uses VASP. Our own scripts take slopes where runs give only forces or Berry phases, impose symmetry and sum rules, find the modes, and apply Gonze and Lee's formulas.", "caveats": ["Our DFT code calculated the response to a field and the vibrations at Γ by perturbation theory in HSEsol, for the relaxed crystal. The force constants come from a coarser k-mesh than usual, and are corrected by the change that r²SCAN shows between the two. The field's k-mesh was a little too coarse. So the response is corrected by two thirds of the change that r²SCAN shows from that mesh to a converged one, since HSE06's electronic permittivity changed by about that share in our tests."]}, "structure": {"cell": {"a": 10.738, "b": 10.928, "c": 4.858}, "sites": [["Bi", "4c", 0.0155, 0.187, 0.0032], ["Bi", "4c", 0.1798, 0.533, 0], ["Zn", "4c", 0.2412, 0.2596, 0.5117], ["B", "4c", 0.0149, 0.6274, 0.4562], ["B", "4c", 0.1163, 0.981, 0.4996], ["O", "2a", 0, 0, 0.6241], ["O", "2b", 0, 0.5, 0.3676], ["O", "4c", 0.0219, 0.6424, 0.7532], ["O", "4c", 0.0866, 0.2984, 0.3311], ["O", "4c", 0.1303, 0.6725, 0.3132], ["O", "4c", 0.1356, 0.0251, 0.2442], ["O", "4c", 0.1984, 0.9155, 0.6476], ["O", "4c", 0.1991, 0.1733, 0.8429]], "relaxed_in": "HSEsol", "starting_structure": "a measured one from the Crystallography Open Database"}, "values": {"electronic_permittivity": 4.09, "static_permittivity": 19.2, "refractive_index": 2.023, "birefringence": 0.063, "lowest_optical_vibration_at_Γ_in_cm⁻¹": 54, "highest_vibration_at_Γ_without_the_longitudinal_shift_in_cm⁻¹": 1413, "highest_vibration_at_Γ_with_the_longitudinal_shift_in_cm⁻¹": 1456}, "notes_on_the_results": {"notes": ["Our DFT code calculated the response to a field and the vibrations at Γ by perturbation theory in HSEsol, for the relaxed crystal. The force constants come from a coarser k-mesh than usual, and are corrected by the change that r²SCAN shows between the two. The field's k-mesh was a little too coarse. So the response is corrected by two thirds of the change that r²SCAN shows from that mesh to a converged one, since HSE06's electronic permittivity changed by about that share in our tests. Uncorrected, its mean is 4.02.", "Electronic permittivity ε∞, with the ions held: 4.22 along a, 3.96 along b and 4.09 along c, with a mean of 4.09. Well below the gap and above the vibrations, the mean gives a refractive index of 2.023, and the birefringence is 0.063.", "Born charges in e, as means over directions, with their range over an element's sites: Bi +4.11 to +4.36, Zn +2.23, B +2.36 to +2.66, O −2.41 to −2.11.", "Static permittivity, with the ions free and the cell held: 28.9 along a, 15.7 along b and 12.9 along c, with a mean of 19.2. Of the 15.1 that the ions add to the mean, 2.27 comes from the vibration at 54 cm⁻¹ (kinetic energy 88% Bi) and 1.60 from that at 102 cm⁻¹ (41% Bi, 36% O and 18% Zn). The polar vibrations' mean frequency, weighted by what each adds and taken over inverse squares, is 94 cm⁻¹.", "Optical vibrations at Γ, without the longitudinal shift, run from 54 to 1413 cm⁻¹, and number 141. The lowest one's kinetic energy is 88% Bi, and the highest one's 74% B and 26% O. With the field that a long polar wave brings, the highest frequency in any direction is 1456 cm⁻¹."]}, "run_times": {"this_calculation": ["Our DFT code, HSEsol DFPT Γ-point phonons with their ground state (48 atoms, 8 k-points): 78 min on 32 vCPUs (AMD EPYC).", "Our DFT code, r²SCAN DFPT Γ-point phonons with their ground state, 2 runs (48 atoms): 25 min (8 k-points) and 35 min (24 k-points) on 16 vCPUs.", "Our DFT code, HSEsol single point (48 atoms, 4 k-points): 2.8 min on 16 vCPUs (AMD EPYC).", "Our DFT code, HSEsol DFPT permittivity and Born charges with their ground state (48 atoms, 4 k-points): 33 min on 16 vCPUs (AMD EPYC).", "Our DFT code, r²SCAN DFPT permittivity and Born charges with their ground state, 2 runs (48 atoms): 68 s (4 k-points) and 12 min (24 k-points, 96-point k-mesh for the field's response in a reduced basis) on 16 vCPUs.", "Together these used 71 vCPU-hours."]}}